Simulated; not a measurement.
{"formula": "Fr2RbCrF6", "space_group": "Fm-3m", "property": "refractive index and optical absorption", "method": {"name": "r²SCAN+U by independent particles, moved to HSE06's gap, without excitons, local fields, phonons or spin–orbit coupling", "program": "dft", "known_error": "We have no test on magnets, and in our tests on 54 other crystals with direct gaps over 1.2 eV, it missed the refractive index measured below the gap by 3% on average."}, "notes": ["In a magnet one shift for all transitions is crude, and those within an ion's own shell, which colour many such crystals, are missing.", "The onsets share the error of HSE06's gap. In our tests on 44 magnetic insulators of 3d metals, HSE06 missed the measured gap, mostly an edge of absorption, by 0.7 eV on average, and was usually too wide.", "The remaining notes are on the crystal's structure and ground state.", "Nearly all the compounds of Fr from which the hull is built are copies of like elements' compounds, so a missing competing phase is likelier than usual.", "In our tests on five chlorides and bromides, the gap in r²SCAN with a U was up to 1.5 eV too narrow. We have tested no fluoride, whose gap may be several eV too narrow.", "r²SCAN+U can choose the wrong magnetic order, or give one to a crystal that really has none."], "caution": "The crystal's structure or ground state is in some doubt; see the notes after the results.", "structure": {"cell": {"a": 9.26}, "sites": [["Fr", "8c", 0.25, 0.25, 0.25], ["Rb", "4a", 0, 0, 0], ["Cr", "4b", 0.5, 0.5, 0.5], ["F", "24e", 0.2922, 0, 0]], "relaxed_in": "r²SCAN+U (U = 1 eV on Cr)", "starting_structure": "a guess, made by putting other elements into another crystal's structure, with its cell estimated from like compounds, by learned potentials and a fit to DFT's volumes"}, "values": {"refractive_index_at_long_wavelengths": 1.55, "electronic_permittivity": 2.39, "refractive_index_at_589_nm": 1.56, "abbe_number": 82, "onset_of_direct_absorption_at_1_per_μm_eV": 8.35, "onset_above_band_gap_eV": 2.42, "onset_of_direct_absorption_at_10_per_μm_eV": 8.55, "direct_absorption_at_589_nm_per_μm": 0, "efficiency_of_an_ideal_solar_cell_0.5_μm_thick_by_direct_absorption_percent": 0.0}, "ground_state": {"method": "r²SCAN+U", "program": "dft", "energy_above_hull_meV_per_atom": 0, "magnetic_order": "ferromagnetic", "kind_of_order_is_decided_in_this_method": false}, "notes_on_the_results": {"notes": ["Every transition is moved up by 1.73 eV, which makes the least direct gap 5.95 eV, as in HSE06. The band gap in HSE06 is 5.93 eV, and without phonons nothing is absorbed between the two.", "The transition across r²SCAN+U's least direct gap, at X, is forbidden or nearly so: its Kane energy 2|p|²/m is under 0.01 eV. The first transition at that point whose mean Kane energy is 1 eV or more lies 2.57 eV higher.", "Direct absorption that is under 1 per μm, but can still matter in a thick piece, begins at the least direct gap of 5.95 eV.", "Up to 13 eV, the mean ε₂, smoothed by 0.1 eV, has peaks of 1.2 at 8.7 eV, 3.4 at 9.7 eV and 2.1 at 11.1 eV.", "The remaining notes are on the crystal's structure and ground state.", "The magnetic order is undecided, since the lowest states are too close to rank with confidence."]}, "run_times": {"this_property": ["HSE06 single point with band energies (10 atoms, 3×3×3 k-mesh, bands at 3 k-points, spin-polarised): 12 s on 16 vCPUs (AMD EPYC).", "r²SCAN+U single point with independent-particle optics, 2 runs (10 atoms, 6×6×6 k-mesh, spin-polarised): 19 s (1 k-point for the optics, 26 empty bands) and 6.4 min (44 empty bands, k·p interpolation between the k-points) on 4 vCPUs.", "Together these used 30 vCPU-minutes."]}}